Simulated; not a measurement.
{"formula": "Ni2TaAl", "space_group": "Fm-3m", "property": "relaxed structure and ground state", "method": {"name": "optB88-vdW", "program": "VASP 6.6.1", "in_general": "The crystal is relaxed with density functional theory in VASP, a plane-wave PAW code, using optB88-vdW, a nonlocal van der Waals functional, with spin. DFT starts from a learned potential's guess (PET-MAD or PET-OMat) where that lies near the starting structure, and from the starting structure too where the guess goes far. A few collinear magnetic orders are tried wherever a moment survives, and the relaxation keeps the starting symmetry unless such an order lowers it. All this is at 0 K, for perfectly ordered crystals, without zero-point energy, spin–orbit coupling or a Hubbard U. VASP gives the energies, forces and stresses, and our own optimiser moves the atoms and the cell, with the stress corrected for the finite cutoff."}, "values": {"volume_Å3_per_atom": 13.35, "density_g_per_cm3": 10.12, "formation_energy_eV_per_atom": -0.469, "band_gap_eV": 0.0, "magnetic_order": "none"}, "structure": {"cell": {"a": 5.977}, "sites": [["Ni", "8c", 0.25, 0.25, 0.25], ["Ta", "4a", 0, 0, 0], ["Al", "4b", 0.5, 0.5, 0.5]], "relaxed_in": "optB88-vdW", "starting_structure": "a calculated one from the Materials Project", "before_relaxation": {"space_group": "Fm-3m", "cell": {"a": 5.935}, "sites": [["Ni", "8c", 0.25, 0.25, 0.25], ["Ta", "4a", 0, 0, 0], ["Al", "4b", 0.5, 0.5, 0.5]]}}, "notes_on_the_results": {"notes": ["Relaxed Ni₂TaAl: space group Fm-3m, 4 atoms in the primitive cell, 13.35 Å³ per atom, 10.12 g/cm³", "Neighbours: Ni has 4 Al at 2.59 Å, 4 Ta at 2.59 Å and 6 Ni at 2.99 Å. Ta has 8 Ni at 2.59 Å and 6 Al at 2.99 Å. Al has 8 Ni at 2.59 Å and 6 Ta at 2.99 Å.", "Formation energy: −0.469 eV per atom, from ferromagnetic fcc Ni (space group Fm-3m), bcc Ta (space group Im-3m) and fcc Al (space group Fm-3m).", "Magnetism: no moments. No lower state came from starting with parallel spins.", "Band gap (optB88-vdW): none, so it is a metal. The density of states at the Fermi level, averaged over about 0.1 eV, is 0.54 per eV per atom."]}, "run_times": {"this_calculation": ["VASP, optB88-vdW single point, 4 runs (4 atoms, light settings): from 20 s (432 k-points) to 33 s (432 k-points, spin-polarised) on 16 vCPUs, summing to 1.8 min.", "The learned potential PET-OMat, finite-difference Hessian to precondition DFT's relaxation, 2 runs (4 atoms): 8 to 9 s each on 4 vCPUs (Intel Xeon).", "VASP, optB88-vdW relaxation, 2 runs (4 atoms): 55 s (7×7×7 k-mesh, 3 steps) and 3.6 min (13×13×13 k-mesh, 6 steps) on 16 vCPUs (Intel Xeon).", "VASP, optB88-vdW single point with band energies (4 atoms, 9×9×9 k-mesh, bands at 83 k-points): 43 s on 16 vCPUs (Intel Xeon).", "Together these used 1.9 vCPU-hours."]}}